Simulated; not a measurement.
{"formula": "Y4Pd3Al", "space_group": "Pmm2", "property": "electric field gradients and quadrupole couplings", "method": {"name": "r²SCAN", "program": "our DFT code", "known_error": "In our tests on 74 crystals, 83 quadrupole couplings of various elements lay typically 10% from the measured ones, and within 25% four times in five, though small ones can be far off."}, "notes": ["The gradients are for atoms at rest. Vzz is the tensor's principal value of largest size. A coupling is the size of eQVzz/h, for the isotope's tabulated quadrupole moment Q (Stone, IAEA, INDC(NDS)-0833, 2021). A site's number counts its element's sites in the structure's order."], "caution": "Some of these results are doubtful; see the notes after them.", "structure": {"cell": {"a": 3.796, "b": 4.49, "c": 10.798}, "sites": [["Y", "1a", 0, 0, 0], ["Y", "1b", 0, 0.5, 0.2936], ["Y", "1c", 0.5, 0, 0.5091], ["Y", "1d", 0.5, 0.5, 0.7773], ["Pd", "1a", 0, 0, 0.7251], ["Pd", "1b", 0, 0.5, 0.5605], ["Pd", "1c", 0.5, 0, 0.2194], ["Al", "1d", 0.5, 0.5, 0.0721]], "relaxed_in": "r²SCAN", "starting_structure": "a calculated one from the Alexandria database"}, "values": {"sites": {"Y1": {"Vzz_1e21_V_per_m2": -1.71, "asymmetry": 0.6}, "Y2": {"Vzz_1e21_V_per_m2": 0.89, "asymmetry": 0.94}, "Y3": {"Vzz_1e21_V_per_m2": 0.89, "asymmetry": 0.53}, "Y4": {"Vzz_1e21_V_per_m2": 1.14, "asymmetry": 0.92}, "Pd1": {"Vzz_1e21_V_per_m2": -4.67, "asymmetry": 0.62, "isotope": "105Pd", "quadrupole_coupling_size_MHz": 74.5, "highest_NQR_line_MHz": 21.0}, "Pd2": {"Vzz_1e21_V_per_m2": -6.2, "asymmetry": 0.33, "isotope": "105Pd", "quadrupole_coupling_size_MHz": 99.0, "highest_NQR_line_MHz": 29.1}, "Pd3": {"Vzz_1e21_V_per_m2": 8.71, "asymmetry": 0.54, "isotope": "105Pd", "quadrupole_coupling_size_MHz": 139, "highest_NQR_line_MHz": 39.6}, "Al": {"Vzz_1e21_V_per_m2": 2.01, "asymmetry": 0.22, "Vzz_axis": "along a", "isotope": "27Al", "quadrupole_coupling_size_MHz": 7.14, "highest_NQR_line_MHz": 2.12}}}, "ground_state": {"method": "r²SCAN", "program": "our DFT code", "energy_above_hull_meV_per_atom": 25, "magnetic_order": "none"}, "notes_on_the_results": {"notes": ["By Löwdin's projections, Al's p orbital along the axis of Vzz holds 0.76 electrons, and the two across it 0.91 each on average. These counts move charge from anions to cations, so they compare only between sites with like neighbours, and to about 0.03 electron. In our tests an imbalance of under 0.2 electron followed the gradient poorly.", "The gradient at Pd1, Pd2 and Pd3 is what is left of large parts that cancel. In our repeats of gradients over 0.3 × 10²¹ V/m² that passed our other checks, our DFT code's and VASP's sizes differed by over a quarter at 3 of 36 sites of Pd and 12 of 55 of Pt.", "At Y1, Y2, Y3, Y4, Pd1, Pd2 and Pd3, a coarser mesh of k-points may change the gradient by up to a quarter, or by 0.04 × 10²¹ V/m² where it is small.", "Where the asymmetry is near 1, Vzz's sign and axis say little."]}, "run_times": {"this_property": ["Our DFT code, r²SCAN single point with electric field gradients, 2 runs (8 atoms): 18 s (960 k-points) and 35 s (2,244 k-points) on 16 vCPUs (AMD EPYC).", "Our DFT code, r²SCAN single point (8 atoms, 480 k-points): 54 s on 4 vCPUs (AMD EPYC).", "Together these used 18 vCPU-minutes."]}}